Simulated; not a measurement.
{"formula": "Li4GaRuO6", "space_group": "C2", "property": "magnetic ordering temperature, exchange couplings and magnons", "method": {"name": "r²SCAN fit to collinear orders' energies, with a classical Monte Carlo", "program": "The DFT code and UppASD 6.0.2", "known_error": "On insulators in our tests, it came within a quarter of the measured ordering temperature for 8 of 17, and was mostly too high."}, "notes": ["These values belong to the calculated collinear order, which may well not be the real one, and another order would have others.", "The couplings are from the energies of collinear orders, with the relaxed crystal held. 10 runs were made, in cells of up to 24 atoms. The k-meshes have 42 to 48 points.", "They are fitted to E = −Σ J e·e over pairs of unit vectors, so a positive J favours parallel spins. There are 5 couplings, out to 6.5 Å, which take in those of longer bonds. They have as many terms as there are energies, so nothing tests the fit.", "The model leaves out anisotropy, which can hold a collinear order against a small gain.", "The Curie–Weiss temperature is much rougher than an ordering temperature, and can have the wrong sign where couplings compete.", "A coupling's neighbours are the number of such pairs that an atom of its first site has, on average.", "With the same couplings, quantum spins S would have mean-field and Curie–Weiss temperatures (S + 1)/S times as large as these classical ones.", "The remaining notes are on the crystal's structure and ground state.", "r²SCAN can choose the wrong magnetic order, or give one to a crystal that really has none."], "caution": "Some of these results are doubtful; see the notes after them.", "values": {"neel_temperature_K": null, "mean_field_temperature_K": null, "curie_weiss_temperature_K": -137, "model_keeps_the_order": false, "magnon_bandwidth_meV": null, "mean_spins_with_what_they_induce_μB": {"Ru": 3.0}, "chief_couplings": [{"pair": "Ru–Ru", "distance_Å": 5.07, "neighbours": 2, "spins": "opposed", "J_meV": -5.75}, {"pair": "Ru–Ru", "distance_Å": 5.07, "neighbours": 4, "spins": "half opposed", "J_meV": -4.87}, {"pair": "Ru–Ru", "distance_Å": 5.07, "neighbours": 2, "spins": "parallel", "J_meV": -0.62}, {"pair": "Ru–Ru", "distance_Å": 5.84, "neighbours": 2, "spins": "opposed", "J_meV": -1.19}, {"pair": "Ru–Ru", "distance_Å": 6.53, "neighbours": 4, "spins": "half opposed", "J_meV": -0.23}]}, "structure": {"cell": {"a": 5.069, "b": 8.759, "c": 5.072, "beta": 109.74}, "sites": [["Li", "2a", 0, 0, 0], ["Li", "2a", 0, 0.3201, 0], ["Li", "2a", 0, 0.6577, 0], ["Li", "2b", 0, 0.1596, 0.5], ["Ga", "2b", 0, 0.8262, 0.5], ["Ru", "2b", 0, 0.4922, 0.5], ["O", "4c", 0.2241, 0.6579, 0.7328], ["O", "4c", 0.2428, 0.4842, 0.2717], ["O", "4c", 0.2494, 0.8376, 0.2699]], "relaxed_in": "r²SCAN", "starting_structure": "a calculated one from the Open Quantum Materials Database"}, "ground_state": {"method": "r²SCAN", "program": "dft", "energy_above_hull_meV_per_atom": 12, "magnetic_order": "antiferromagnetic"}, "notes_on_the_results": {"notes": ["All of one atom's couplings add up to: Ru +12.6 meV. In such a sum each counts as positive where it favours this order. In the model, parallel spins lie 24 meV per spin above this order, with the structure held.", "Cooled in UppASD, the model ends in a spiral or canted state, 2.1 meV per spin below this order. That gain is 24.9% of the cooled state's energy. In that state the Ru–Ru pairs at 5.07 Å that are parallel in this order have a mean cosine of −0.04, and the Ru–Ru pairs at 5.07 Å that are opposed in this order have a mean cosine of −0.50.", "In a classical Monte Carlo (UppASD) the cooled state orders at 28 K, against 65 K in mean field. Since that state isn't the collinear order that was calculated, neither of its temperatures is given as a value.", "The remaining notes are on the crystal's structure and ground state.", "A non-collinear magnetic order, of which none was calculated, is likely to be lower.", "Without a U, the gap in r²SCAN of a compound with moments on an open d shell can be several times too narrow.", "The ground state leaves out spin–orbit coupling, which is strong on Ru, and can change or remove the moments, and with them the order and any gap."]}, "run_times": {"this_property": ["r²SCAN single point, 4 runs (24 atoms, 48 k-points, spin-polarised): 5 to 22 s each on 16 vCPUs, summing to 58 s.", "r²SCAN single point, 6 runs (24 atoms, spin-polarised): from 37 s to 48 s (both of those: 48 k-points) on 4 vCPUs (Intel Xeon), summing to 4.2 min.", "UppASD, classical Heisenberg Monte Carlo temperature scan with the model's ground state (2 spins and 14 couplings per cell, supercells of some thousands of spins): 18 s on 16 vCPUs (Intel Xeon).", "Together these used 37 vCPU-minutes."]}}